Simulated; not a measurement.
{"formula": "Rb2PbHfTe4", "space_group": "P2/m", "property": "orbital make-up of the electronic states", "method": {"name": "r²SCAN+rVV10, with Löwdin's projections of the states", "program": "our DFT code", "known_error": "In our tests on 61 crystals, our DFT code and VASP agreed within 0.05 eV on a centre and 1 point on a share nine times in ten, but another choice of orbitals often changes a share by 10 to 60% of itself, and typically moves a centre by 0.1 eV, or by 0.3 for an early metal's d and 0.7 for a metal's p."}, "notes": ["Our DFT code projects the states on free atoms' orbitals, made orthogonal by Löwdin's method, and our own script averages over energy, so counts and shares are approximate.", "A shell's centre is the mean energy of the middle 80% of its filled states, over all its element's atoms, and its marks are the means around their 10% and 90% points. Its count includes its share of the bonds, so a formally empty shell has one too.", "Energies are from the valence-band top, and states are counted down to −17 eV. A shell may have gaps between its marks, so its centre is a mean and needn't be a level. Weight in a distant band can pull a mark far out, and the centre too.", "The shares of the highest filled and the lowest empty state are means over any states that are degenerate with them. Those within 0.3 eV can differ, since a flatter band nearby can outweigh that state.", "The rest of the states lies in shells that aren't named, such as most elements' outer s, or in no orbital, as between the atoms. Most metals' empty p shells aren't projected on, so their neighbours' counts and shares take in part of that weight.", "These states are calculated without spin–orbit coupling, which would split Hf 5d, Pb 6p, Rb 4p and Te 5p.", "The remaining notes are on the crystal's structure and ground state.", "Without spin–orbit coupling, the gap in r²SCAN+rVV10 of a compound of Pb, Bi or Po can be far wider than the real one, as it is in PbTe and Bi₂Te₃.", "With spin–orbit coupling a gap in r²SCAN+rVV10 is usually too narrow, so it needn't be nearer the real one than the gap without."], "structure": {"cell": {"a": 7.924, "b": 4.388, "c": 8.679, "beta": 105.94}, "sites": [["Rb", "1a", 0, 0, 0], ["Rb", "1e", 0.5, 0.5, 0], ["Pb", "1f", 0, 0.5, 0.5], ["Hf", "1g", 0.5, 0, 0.5], ["Te", "2m", 0.2636, 0, 0.7005], ["Te", "2n", 0.2918, 0.5, 0.3085]], "relaxed_in": "r²SCAN+rVV10", "starting_structure": "a calculated one from the Alexandria database"}, "values": {"filled_shells": {"Rb 4p": {"electrons_per_atom": 6.0, "centre_eV": -11.81, "lower_mark_eV": -12.2, "upper_mark_eV": -11.1}, "Pb 6s": {"electrons_per_atom": 1.9, "centre_eV": -7.4, "lower_mark_eV": -10.4, "upper_mark_eV": -1.4}, "Pb 6p": {"electrons_per_atom": 1.8, "centre_eV": null, "lower_mark_eV": null, "upper_mark_eV": -1.4}, "Hf 5d": {"electrons_per_atom": 2.6, "centre_eV": null, "lower_mark_eV": null, "upper_mark_eV": -1.2}, "Te 5s": {"electrons_per_atom": 1.8, "centre_eV": -10.75, "lower_mark_eV": -11.8, "upper_mark_eV": -8.9}, "Te 5p": {"electrons_per_atom": 4.7, "centre_eV": -2.2, "lower_mark_eV": -3.9, "upper_mark_eV": -0.8}}, "shares_within_0.3_eV_of_the_valence_band_top_percent": {"Te 5p": 76, "Pb 6s": 14, "Hf 5d": 5, "Pb 6p": 1, "the rest": 4}, "shares_within_0.3_eV_of_the_conduction_band_bottom_percent": {"Hf 5d": 79, "Te 5p": 8, "Te 5s": 1, "the rest": 12}, "shares_of_the_highest_filled_state_percent": {"Te 5p": 78, "Pb 6s": 18, "the rest": 4}, "shares_of_the_lowest_empty_state_percent": {"Hf 5d": 81, "Te 5p": 3, "Te 5s": 1, "the rest": 16}}, "ground_state": {"method": "r²SCAN+rVV10", "program": "our DFT code", "energy_above_hull_meV_per_atom": 14, "magnetic_order": "none"}, "notes_on_the_results": {"notes": ["Part of Pb 6p lies far down, among the s bands, which pull its lower mark down to −10.7 eV, and can pull its centre too, which comes out at −3.61 eV, so neither is given as a value.", "Part of Hf 5d lies far down, among the s bands, which pull its lower mark down to −8.2 eV, and can pull its centre too, which comes out at −2.87 eV, so neither is given as a value.", "The highest energy at which Rb 4p holds most of the states is −11.28 eV, with no empty range between that and the next filled states."]}, "run_times": {"this_property": ["Our DFT code, r²SCAN+rVV10 single point with density of states (8 atoms, 112 k-points, 728-point k-mesh for the density of states): 35 s on 16 vCPUs (Intel Xeon)."]}}